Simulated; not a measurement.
{"formula": "Ca3MnN3", "space_group": "Cmcm", "property": "magnetic ordering temperature, exchange couplings and magnons", "method": {"name": "r²SCAN linear response, with a classical Monte Carlo", "program": "The DFT code and UppASD 6.0.2"}, "notes": ["The spins are turned slightly, with all the electrons free to relax, and the energy is mapped on E = −Σ J e·e over pairs of unit vectors, so a positive J favours parallel spins.", "The magnons are from linear spin-wave theory without anisotropy.", "The Curie–Weiss temperature is much rougher than an ordering temperature, and can have the wrong sign where couplings compete.", "A coupling's neighbours are the number of such pairs that an atom of its first site has, on average.", "With the same couplings, quantum spins S would have mean-field and Curie–Weiss temperatures (S + 1)/S times as large as these classical ones.", "The remaining notes are on the crystal's structure and ground state.", "r²SCAN can choose the wrong magnetic order, or give one to a crystal that really has none."], "caution": "Some of these results are doubtful; see the notes after them.", "structure": {"cell": {"a": 8.337, "b": 10.183, "c": 5.012}, "sites": [["Ca", "4c", 0, 0.1078, 0.25], ["Ca", "8g", 0.2123, 0.384, 0.25], ["Mn", "4c", 0, 0.6995, 0.25], ["N", "4c", 0, 0.8745, 0.25], ["N", "8g", 0.1921, 0.6255, 0.25]], "relaxed_in": "r²SCAN", "starting_structure": "a calculated one from the Materials Project"}, "values": {"neel_temperature_K": 72, "mean_field_temperature_K": 101, "curie_weiss_temperature_K": -127, "model_keeps_the_order": true, "magnon_bandwidth_meV": 31, "fastest_magnon_speed_km_per_s": 18, "slowest_magnon_speed_km_per_s": 6.3, "mean_spins_with_what_they_induce_μB": {"Mn": 1.95}, "chief_couplings": [{"pair": "Mn–Mn", "distance_Å": 4.77, "neighbours": 2, "spins": "opposed", "J_meV": -4.43}, {"pair": "Mn–Mn", "distance_Å": 4.97, "neighbours": 4, "spins": "opposed", "J_meV": -2.5}, {"pair": "Mn–Mn", "distance_Å": 5.01, "neighbours": 2, "spins": "parallel", "J_meV": 0.12}, {"pair": "Mn–Mn", "distance_Å": 6.58, "neighbours": 4, "spins": "parallel", "J_meV": -0.58}, {"pair": "Mn–Mn", "distance_Å": 6.61, "neighbours": 2, "spins": "opposed", "J_meV": -5.0}, {"pair": "Mn–Mn", "distance_Å": 8.34, "neighbours": 2, "spins": "parallel", "J_meV": -0.69}]}, "measured": ["Measured on Ca3MnN3 (phase not stated): Néel temperature 85 K."], "ground_state": {"method": "r²SCAN", "program": "dft", "energy_above_hull_meV_per_atom": 0, "magnetic_order": "antiferromagnetic"}, "notes_on_the_results": {"notes": ["In this calculation it is an insulator, with a gap of 0.48 eV. That is judged on a k-mesh, between whose points so narrow a gap may close.", "All of one atom's couplings add up to: Mn +26.0 meV. In such a sum each counts as positive where it favours this order. The model fades them out between 7 and 14 Å, and each sum is of the faded ones, though the chief couplings are given whole. In the model, parallel spins lie 29 meV per spin above this order, with the structure held.", "In the model this order is stable against every small turn, so no spiral, canting or other order lies lower.", "The response is on a k-mesh of 128 points, with a smearing of 0.05 eV.", "For Cr, Mn, Fe and Ni, r²SCAN's couplings are usually too strong (judging by Alaei et al., arXiv:2504.15764). Classical spins order too low, which partly hides that in the temperature.", "The remaining notes are on the crystal's structure and ground state.", "Without a U, the gap in r²SCAN of a compound with moments on an open d shell can be several times too narrow."]}, "run_times": {"this_property": ["r²SCAN single point (14 atoms, 64 k-points, spin-polarised, light settings): 48 s on 4 vCPUs (Intel Xeon).", "r²SCAN single point with exchange couplings (14 atoms, 128 k-points, spin-polarised): 3.9 min on 16 vCPUs (Intel Xeon).", "UppASD, classical Heisenberg Monte Carlo temperature scan with the model's ground state and spin waves (2 spins and 104 couplings per cell, supercells of some thousands of spins): 88 s on 2 vCPUs (AMD EPYC).", "Together these used 69 vCPU-minutes."]}}